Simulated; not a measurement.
{"step": "H2O2* → 2 OH*", "covered_by": "PF3*, 4 in the cell, or 3.6 a nm²", "face": "Mo(110)", "about": "Part of a network of reactions for the thermal atomic layer deposition of Mo on itself. The slab was cut from the crystal at rev-vdW-DF2's lattice (a = 3.149 Å), and is 6.7 Å thick, with its lowest 50% of atoms held. In rev-vdW-DF2's tests of this slab with Cl, CO and an adatom, a finer k-mesh than the energies' moved an energy of adsorption by up to 0.03 eV (1.5%), a wider cell (where the site was the same) by 0.02 eV (0.8%), and more held layers by 0.02 eV (0.9%), where the percentages are of those energies' mean size. ", "method": "Plane-wave PAW DFT in our DFT code. rev-vdW-DF2 made the structures and vibrations, from starts that learned potentials proposed, and r²SCAN+rVV10, optB88-vdW and RPBE are single points on those structures. optB88-vdW is close kin to rev-vdW-DF2, so their agreement shows little. RPBE has no dispersion, so it binds large fragments too weakly, to the slab and to each other. A star marks what is adsorbed. Energies are electronic, with no zero-point energy unless they say so. PET-MAD ran with D3 dispersion. The slab is Mo64, with its lowest 32 atoms held, in a cell of 1.12 nm² by 22.5 Å, with a dipole correction. Its k-mesh is 2×2 shifted for structures and 3×3 for energies, which are extrapolated from a Gaussian smearing of 0.2 eV. Each energy had a search for lower electronic states. rev-vdW-DF2's also tested for a magnet, and the other methods have spin only where it found one. In a bond or a structure the slab's atoms are marked (s) and the layer's (l), and z is from the slab's highest atom under the layer alone. Atoms count as bonded within 1.22 times the sum of their covalent radii plus 0.1 Å, and hollows of different stacking aren't told apart. Wavenumbers are with the slab held still, so by the reduced mass the stretch of a bond to one of its atoms is too low, by up to about half where that atom is much the lighter. The layer is held still too, so the stretch of a heavy atom's bond to one of its light atoms can be several times too low. The layer's copies are spectators, and whatever the equation names is added to them. Every structure has that same count, which stay whole on the slab but are arranged anew, and its energy is taken against the layer alone, as its own search arranged it, which needn't be the lowest way. What is added can squeeze the spectators into the rest of a small cell, which can cost more than on a wide face at this coverage. Only a metal atom that is added, bare or in a complex, may bond to spectators, and not if one of its ligands is their like. Any other bond to one counts as another species, and so as another step. Whether such a layer would form, or last at a process's temperature, isn't tested here. Each reactant and product is at its lowest found, in a cell of its own with the whole layer.", "the_layer_alone_in_rev-vdW-DF2": {"copies_by_their_bonds": {"P to 2 Mo": 4}}, "search": "The learned potential PET-MAD began 36 scans and 80 guesses with the bonds half made, tried tops in 144 further arrangements of the spectators, and refined the lowest. DFT tried 3 of its lowest paths, and a lower one may exist. Moves between sites, of the spectators too, are taken to be faster than the step.", "known_errors": ["Against 15 barriers of small molecules on Ru, Rh, Ir and NiAl, derived from measurements (three are those of functionals that match molecular beams, one of them RPBE), the mean absolute error was 0.41 eV (46% of the mean size) in rev-vdW-DF2, 0.50 (55%) in r²SCAN+rVV10, 0.35 (39%) in optB88-vdW and 0.16 (18%) in RPBE. On average rev-vdW-DF2 put the 7 from the gas 0.56 eV (77%) too low, the 5 splittings on the surface 0.29 eV (31%) too low and the 3 recombinations 0.28 eV (22%) too high. In rev-vdW-DF2, 29 differences between them of over 0.2 eV (0.87 on average) were 58% off, and 86% had the right sign. So rev-vdW-DF2 missed our pass mark (0.2 eV and 25%, with differences under 50% off and 85% right in sign). RPBE met it. Trends between faces are barely tested. No measured case had a halogen, a precursor or a large ligand, or was on Mo or a silicide.", "That check is of clean faces. Among spectators only two values were checked, water's binding among O on Ru and CO's barrier to burning among O on Rh (with 0.44 of a layer, against the measured 0.5), and the mean absolute error was 0.18 eV (20% of the mean size) in rev-vdW-DF2, 0.33 (37%) in r²SCAN+rVV10, 0.18 (21%) in optB88-vdW and 0.27 (30%) in RPBE. These are too few for a pass.", "A lower arrangement may exist. A fragment that is no step's reactant has seldom had such a start.", "Of 161 random states and tops on covered faces, a search twice as long from another seed found one lower by over 0.1 eV for 29 (18%), by 1.12 eV at most, and only a higher one for 25. It found one for 1 of the 2 that had none.", "In 14 random cases with no spin in the narrower cells, VASP's r²SCAN+rVV10 gave the saddles' heights over their two ends within 0.008 eV of this program's on average (1.0% of their mean size), and 0.04 eV at worst."], "outcome": "On the lowest proposed path DFT found no saddle, and its start relaxed straight to the products. The top is no stationary point: DFT relaxed it with its reacting coordinates held where PET-MAD's path was highest, and with springs on any other bond within the adsorbate that was about to part. Its distances from the slab were held too, as a first relaxation slid away from that point or was otherwise unsound.", "rates": {"about": "By transition-state theory, at kT/h over the highest in free energy of the top and the two sides, with no tunnelling, diffusion or count of equivalent paths. Where two fragments meet, a constant is per site, and is to be multiplied by both coverages. The adsorbate's atoms vibrate harmonically on a rigid slab, with imaginary modes and those under 50 cm⁻¹ raised to that, which understates the entropy of what is loosely bound. They leave out the layer's own vibrations and the entropy of its arrangements. The reactants apart have no energy here, so no rise to them is counted.", "°C": [200, 300, 400]}, "in_rev-vdW-DF2": {"apart": {"OH*": "O to 3 Mo"}, "along_the_path": {"top": {"eV_against_the_top_on_the_structures_mesh": 0.0, "parting_O1–O3_Å": 1.5, "bonded": "O to 1 Mo"}, "after": {"eV_against_the_top_on_the_structures_mesh": -4.35, "parting_O1–O3_Å": 2.6, "bonded": "O to 1 Mo; O to 2 Mo"}}, "at_the_top": {"bonds_to_the_slab_Å": {"O1–Mo(s)": [2.15]}, "own_bonds_Å": {"O1–H2": 0.99, "O1–O3": 1.5, "O3–H4": 0.99}, "bader_charge_e": -0.06, "bader_charges_e": {"O1": -0.68, "H2": 0.62, "O3": -0.57, "H4": 0.57}, "work_function_eV": {"the_layer_alone": 5.43, "with_it": 5.38}, "wavenumbers_cm-1": "164i 30 105 148 226 351 466 545 1224 1295 3426 3444", "to_the_nearest_spectators_Å": ["H2–F(l) 1.87", "H4–F(l) 2.01", "O1–F(l) 3.08"], "structure_Å": "O1 0.00 0.00 2.15; H2 0.51 0.66 2.68; O3 0.45 -1.32 2.70; H4 1.43 -1.21 2.79; Mo(s) 0.03 0.15 0.00; F(l) 2.17 1.36 3.18; F(l) 2.87 -2.48 3.40; F(l) -1.39 2.71 2.65"}}, "notes": ["H2O2* has no energy on this layer, as no state was found in which both stay whole, with no bond between them that would count as another species.", "On the clean face's lowest proposed path DFT found no saddle, as it only falls towards the products, so there is no top to compare."], "run_times": ["a search for a fragment's layers with the learned potential PET-MAD (100 atoms): 1,724 s on 16 vCPUs (AMD EPYC).", "anneals by molecular dynamics, and relaxations with a learned potential, and not DFT (80 atoms): 136 s on one shared H100.", "relaxations with a learned potential, and not DFT (80 atoms): 2 s on one shared H100.", "rev-vdW-DF2 relaxation of a slab in our DFT code, 4 runs (80 atoms): 126 to 213 s each on 16 vCPUs (AMD EPYC).", "rev-vdW-DF2 single point on a slab in our DFT code, with a search for lower electronic states, 3 runs (80 to 84 atoms): 33 to 265 s each on 16 vCPUs (AMD EPYC).", "a search for a fragment's poses with the learned potential PET-MAD (68 atoms): 184 s on 16 vCPUs (AMD EPYC).", "a search for a step's saddles with the learned potential PET-MAD, 2 runs (68 to 84 atoms): 1,195 to 2,481 s each on 16 vCPUs (AMD EPYC).", "a search for a fragment's poses among spectators with the learned potential PET-MAD (84 atoms): 701 s on 16 vCPUs (Intel Xeon).", "rev-vdW-DF2 search for a saddle and its ends in our DFT code, with the learned potential PET-MAD choosing the steps, 2 runs (84 atoms): 990 to 2,910 s each on 16 vCPUs (AMD EPYC, Intel Xeon).", "r²SCAN+rVV10 single point on a slab in our DFT code, with a search for lower electronic states, 2 runs (80 to 84 atoms): 118 to 183 s each on 16 vCPUs (AMD EPYC).", "optB88-vdW single point on a slab in our DFT code, with a search for lower electronic states, 2 runs (80 to 84 atoms): 39 to 77 s each on 16 vCPUs (AMD EPYC, Intel Xeon).", "RPBE single point on a slab in our DFT code, with a search for lower electronic states, 2 runs (80 to 84 atoms): 34 to 50 s each on 16 vCPUs (AMD EPYC).", "rev-vdW-DF2 relaxation of a held top in our DFT code, with the learned potential PET-MAD choosing the steps (84 atoms): 202 s on 16 vCPUs (AMD EPYC).", "rev-vdW-DF2 force constants of an adsorbate by finite differences in our DFT code (84 atoms): 384 s on 16 vCPUs (AMD EPYC)."]}